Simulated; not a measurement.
{"formula": "AgMg2InS4", "space_group": "I-42m", "property": "vacancy", "of": {"defect": "S vacancy", "charge": 0}, "method": {"name": "r²SCAN supercell, relaxed in a fixed cell", "program": "dft", "known_error": "In 25 pure metals the vacancy's energy was 0.3 eV from the measured one on average and up to 1.1 eV off, and five vacancies other than O's in compounds with a gap were 0.2 to 1.1 eV too low; no alloy or metallic compound was checked, and of magnetic compounds only two oxides, whose O vacancies were 0.3 and 0.9 eV too high."}, "notes": ["It is in a supercell of 64 atoms that repeats every 11.6 Å.", "In the compound the chemical potential of S is at most its element's, and wherever it is lower, the vacancy costs less by as much.", "Only the neutral defect was calculated, though in a crystal with a gap a charged one may cost less.", "The remaining notes are on the crystal's structure and ground state.", "r²SCAN puts Cu's and Ag's filled d levels too high, so such a compound's gap is typically 0.6 to 1.1 eV too narrow, and can close."], "structure": {"cell": {"a": 5.797, "c": 11.238}, "sites": [["Ag", "2a", 0, 0, 0], ["Mg", "4d", 0, 0.5, 0.25], ["In", "2b", 0, 0, 0.5], ["S", "8i", 0.2429, 0.2429, 0.3698]], "relaxed_in": "r²SCAN", "starting_structure": "a calculated one from the Alexandria database"}, "values": {"formation_energy_with_its_atom_put_in_its_element_eV": 3.01, "the_same_with_no_atom_moved_eV": 3.96, "element_as": "orthorhombic S₈ (space group Fddd)", "change_of_net_moment_muB": 0.0}, "ground_state": {"method": "r²SCAN", "program": "dft", "energy_above_hull_meV_per_atom": 15, "magnetic_order": "none"}, "notes_on_the_results": {"notes": ["Relaxing moves the nearest atoms: 2 Mg by 0.03 Å outwards; 1 In by 0.53 Å inwards; 1 Ag by 0.94 Å inwards. The distances that shorten by 0.4 Å or more, to under 3.6 Å, are 1 Ag–In from 4.10 to 2.78 Å and 2 Ag–Mg from 4.04 to 3.34 Å.", "The crystal's gap in r²SCAN is 2.22 eV, and the vacancy leaves no level deep in it, and no free electrons or holes. Its filled levels lie in the valence band or near it, so any electrons that it frees lie that low, which doesn't rule out a deep donor.", "A learned potential (PET-OMat) gave DFT its first guess, and found no other low minimum by pushing the atoms around this vacancy. From the undistorted crystal, DFT reached the same energy."]}, "run_times": {"this_property": ["The learned potential PET-OMat, relaxations of a supercell with a vacancy (63 atoms, 1 defect position): 42 s on 16 vCPUs (Intel Xeon).", "r²SCAN relaxation in a fixed cell, 3 runs (9 k-points): from 32 s (63 atoms, 5 steps) to 56 s (63 atoms, 10 steps) on 16 vCPUs (AMD EPYC), summing to 2.0 min.", "r²SCAN single point, 6 runs (63 atoms): from 18 s (9 k-points) to 40 s (9 k-points, spin-polarised) on 16 vCPUs (AMD EPYC), summing to 3.3 min.", "r²SCAN single point, 2 runs (8 atoms): 7 s (72 k-points) and 8 s (128 k-points) on 4 vCPUs (AMD EPYC).", "Together these used 97 vCPU-minutes.", "Its runs, timed or not, include those on the perfect crystal, but not any shared ones behind its element's energy."]}}